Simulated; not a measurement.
{"formula": "Zn2TeS", "space_group": "P-4m2", "property": "piezoelectric response", "method": {"name": "r²SCAN, from the Berry phases and stresses of strained cells, the Born charges and the vibrations at Γ, at 0 K", "program": "dft", "known_error": "In our tests of r²SCAN on three crystals like wurtzite, d₃₃ was 2 to 20% from the measured one, and a soft crystal's coefficients, or those whose electrons' and atoms' parts largely cancel, can be much further off."}, "notes": ["The coefficients are the independent ones of one domain, in Voigt's notation, with x along a and y in the plane of a and b. e is for a held strain, and d for a free crystal. Both change sign in the inverted crystal.", "The values leave out spin–orbit coupling.", "The remaining notes are on the crystal's structure and ground state.", "The gap in r²SCAN is typically 20 to 30% too narrow, by our tests.", "With spin–orbit coupling a gap in r²SCAN is usually too narrow, so it needn't be nearer the real one than the gap without."], "caution": "Some of these results are doubtful; see the notes after them.", "structure": {"cell": {"a": 4.081, "c": 5.728}, "sites": [["Zn", "2g", 0, 0.5, 0.2813], ["Te", "1a", 0, 0, 0], ["S", "1c", 0.5, 0.5, 0.5]], "relaxed_in": "r²SCAN", "starting_structure": "a calculated one from the Open Quantum Materials Database"}, "values": {"largest_longitudinal_e_C_per_m2": 0.04, "largest_longitudinal_d_pC_per_N": 0.5, "largest_shear_d_pC_per_N": 1.2, "size_of_hydrostatic_d_pC_per_N": 0.0, "largest_longitudinal_g_mV_m_per_N": 5.8, "largest_thickness_coupling_k2_percent": 0.0, "largest_shear_thickness_coupling_k2_percent": 0.0, "largest_clamped_film_e31f_C_per_m2": 0.05, "largest_harvesting_figure_GPa": 0.03, "e_C_per_m2": {"e15": -0.03, "e31": -0.05}, "d_pC_per_N": {"d15": -0.7, "d31": -0.6}, "elastic_constants_GPa": {"C11": 110, "C12": 26.9, "C13": 48.4, "C33": 84.4, "C44": 38.2, "C66": 18.9}}, "ground_state": {"method": "r²SCAN", "program": "dft", "energy_above_hull_meV_per_atom": 68, "magnetic_order": "none"}, "notes_on_the_results": {"notes": ["The longitudinal e is largest in size along (x, y, z) = (0.82, 0.00, 0.58), at −0.04 C/m². Of that, −0.78 comes from the electrons with the atoms held, and +0.74 from the atoms' shifts.", "A plate's most nearly longitudinal thickness vibration has a coupling k² of under 0.1%, however the plate is cut. A shear thickness vibration's k² is under 0.1% in any cut.", "In a film that its substrate holds in the plane, the transverse coefficient e₃₁,f, which is the charge on its faces for a stretch in the plane, is up to 0.05 C/m² in size, with the film's normal along c. The harvesting figure e₃₁,f²/ε is under 0.1 GPa.", "In size, the largest longitudinal d is 0.5 pC/N, along (x, y, z) = (0.82, 0.00, 0.58). The largest voltage coefficient g of a plate with electrodes on its faces, which is d over the free crystal's permittivity, both along its normal, is 5.8 mV m/N, along (x, y, z) = (0.81, 0.00, 0.58). The largest shear coefficient of any cut is 1.2 pC/N in size, with the field along c, and the shear in the plane normal to the field. The crystal isn't polar, so an equal pressure on all sides gives no polarisation.", "No total e here reaches 0.1 C/m², and two programs' values can differ by 0.02 C/m², so e and the figures that follow from it are rough."]}, "run_times": {"this_property": ["r²SCAN DFPT Γ-point phonons, permittivity and Born charges with their ground state (4 atoms, 256 k-points, 864-point k-mesh for the density and further k-points of its own for the field's response): 86 s on 4 vCPUs (Intel Xeon).", "r²SCAN single point with Berry-phase polarisation, 5 runs (4 atoms, 384 k-points): 13 to 20 s each on 4 vCPUs (Intel Xeon), summing to 83 s.", "Together these used 11 vCPU-minutes."]}}